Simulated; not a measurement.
{"formula": "K3Y3TiSe8", "space_group": "R-3m", "property": "relaxed structure and formation energy", "method": {"name": "r²SCAN+rVV10", "program": "dft"}, "notes": ["A learned potential took the relaxation's first steps, and DFT finished it. No distortion of lower symmetry was looked for, except any that an order of spins or orbitals brings, so the crystal may be unstable against one.", "The hull is built from a list of measured and predicted phases of these elements, in the same method. Most of those were relaxed by a learned potential and then loosely by DFT, which in a few left the potential's cell as it was.", "In our tests the cohesive energies of 22 transition metals missed by 0.4 eV per atom on average, and a compound carries its elements' errors in proportion.", "A label such as Se1 counts that element's sites, in the structure's order.", "The formation energy is relative to bcc K, hcp Y (ferromagnetic in r²SCAN+rVV10, unlike the real metal; the moments lower that metal by about 40 meV per Y atom), ω-Ti (lower in r²SCAN+rVV10 than its usual form) and trigonal Se.", "Our list of phases has no other structure of this formula, so none was compared.", "The gap in r²SCAN+rVV10 is typically 20 to 30% too narrow, by our tests."], "values": {"formation_energy_eV_per_atom": -1.86, "energy_above_hull_meV_per_atom": 49, "cohesive_energy_eV_per_atom": 4.68, "band_gap_eV": 1.13, "gap_is_direct": true, "least_direct_gap_eV": 1.13, "density_g_per_cm3": 4.04, "volume_Å3_per_atom": 29.17, "magnetic_order": "none", "dimensions_of_bonding": 3, "is_polar": false, "nearest_neighbours_Å": {"Ti–Se": 2.63, "Y–Se": 2.84, "K–Se": 3.24}, "neighbours": {"K": "6 Se (2 at 3.24 and 4 at 3.26 Å)", "Y": "6 Se (2 at 2.84 and 4 at 2.86 Å) [YSe₆ octahedron, angles 81 to 99°]", "Ti": "6 Se at 2.63 Å [TiSe₆ octahedron]", "Se1": "3 Y at 2.84 Å and 3 K at 3.24 Å", "Se2": "1 Ti at 2.63 Å, 2 Y at 2.86 Å and 2 K at 3.26 Å"}, "lowest_mixture_of_other_formulas": [{"formula": "KYSe2", "space_group": "R-3m", "share_of_atoms": 0.8, "formation_energy_eV_per_atom": -2.06, "structure_is_by_analogy": true}, {"formula": "TiSe2", "space_group": "P-3m1", "share_of_atoms": 0.2, "formation_energy_eV_per_atom": -1.304, "structure_is_from": "the Materials Project"}], "energy_above_that_mixture_meV_per_atom": 49}, "structure": {"cell": {"a": 8.102, "c": 23.09}, "sites": [["K", "9d", 0.5, 0, 0.5], ["Y", "9e", 0.5, 0, 0], ["Ti", "3a", 0, 0, 0], ["Se", "6c", 0, 0, 0.2637], ["Se", "18h", 0.154, 0.846, 0.065]], "relaxed_in": "r²SCAN+rVV10", "before_relaxation": {"source": "a calculated one from the Alexandria database", "space_group": "R-3m", "cell": {"a": 8.169, "c": 23.553}, "sites": [["K", "9d", 0.5, 0, 0.5], ["Y", "9e", 0.5, 0, 0], ["Ti", "3a", 0, 0, 0], ["Se", "6c", 0, 0, 0.2644], ["Se", "18h", 0.1537, 0.8463, 0.064]]}}, "notes_on_the_results": {"notes": ["Through its 6 Se, Y shares edges with 4 Y and 2 Ti. Through its 6 Se, Ti shares edges with 6 Y. That count leaves out K.", "No moments survive from a start with parallel spins.", "The band gap is direct, at Γ."], "on_the_method": {"known_error": "On compounds with a large volume per atom in our tests, it missed measured formation enthalpies by 0.06 eV per atom and volumes by 1.7% on average. Its competing phases and elements may have used any of our builds. Put on one zero, their energies agreed within 0.13 meV per atom in nine of ten, but about one magnetic run in fifty ended in another state."}}, "run_times": {"relaxation_and_ground_state": ["The learned potential PET-MAD, first guess at the structure, which DFT may not use (15 atoms): 11 s on 4 vCPUs (Intel Xeon).", "r²SCAN+rVV10 single point, 2 runs (15 atoms): 23 s (108 k-points) and 24 s (25 k-points, spin-polarised) on 4 vCPUs (Intel Xeon).", "r²SCAN+rVV10 relaxation (15 atoms, 25 k-points, 5 steps): 9 s on 16 vCPUs (Intel Xeon).", "r²SCAN+rVV10 single point with band energies (15 atoms, 25 k-points, bands at 35 k-points): 11 s on 16 vCPUs (Intel Xeon).", "r²SCAN+rVV10 single point with band energies (15 atoms, 25 k-points, bands at 3 k-points): 13 s on 4 vCPUs (Intel Xeon).", "Together these used 10 vCPU-minutes."]}}